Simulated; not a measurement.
{"formula": "RbMgScBr6", "space_group": "P-31c", "property": "spin–orbit splittings at the band edges", "method": {"name": "r²SCAN with spin–orbit coupling", "program": "dft", "known_error": "In our tests on 11 semiconductors with no atom heavier than tellurium, r²SCAN's split-off energies were typically 5% under the measured ones (in Carrier and Wei, arXiv:cond-mat/0403409), while its gaps are usually too narrow, and its spin splittings have had only one test against measurement (Sakano et al., arXiv:1205.3005)."}, "notes": ["The bands, and so the gap, were made self-consistent with spin–orbit coupling, with no atom moved.", "The crystal has an inversion, which with time reversal keeps every level twofold, so no band's spins are split.", "The remaining notes are on the crystal's structure and ground state.", "The gap of a halide in r²SCAN+rVV10 is typically 25 to 35% too narrow, by our tests."], "structure": {"cell": {"a": 6.862, "c": 14.996}, "sites": [["Rb", "2b", 0, 0, 0], ["Mg", "2c", "1/3", "2/3", 0.25], ["Sc", "2d", "2/3", "1/3", 0.25], ["Br", "12i", 0.0017, 0.3703, 0.6479]], "relaxed_in": "r²SCAN+rVV10", "starting_structure": "a calculated one from the Alexandria database"}, "values": {"r²SCAN_gap_without_the_coupling_eV": 3.76, "r²SCAN_gap_with_the_coupling_eV": 3.6, "valence_top_at": "Γ", "conduction_bottom_at": "Γ", "valence_spin_splitting_meV": 0, "valence_spin_splitting_coefficient_α_eV_Å": 0, "conduction_spin_splitting_meV": 0, "conduction_spin_splitting_coefficient_α_eV_Å": 0}, "ground_state": {"method": "r²SCAN+rVV10", "program": "dft", "energy_above_hull_meV_per_atom": 28, "magnetic_order": "none"}, "notes_on_the_results": {"notes": ["Without the coupling, neither edge is a threefold level that lies clear of the other bands, so no split-off energy is given."]}, "run_times": {"this_property": ["r²SCAN single point, 2 runs (18 atoms): 12 s (32 k-points) and 19 s (75 k-points) on 4 vCPUs.", "r²SCAN single point with band energies (18 atoms, 32 k-points, bands at 28 k-points): 10 s on 16 vCPUs (AMD EPYC).", "r²SCAN single point with band energies (18 atoms, 32 k-points, bands at 9 k-points): 23 s on 4 vCPUs (Intel Xeon).", "r²SCAN+SOC single point with band energies (18 atoms, 32 k-points, with a search for the band edges over many further k-points): 13 s on 16 vCPUs (AMD EPYC).", "Together these used 9.7 vCPU-minutes."]}}